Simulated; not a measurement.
{"material": "amorphous SiO₂/largely crystalline HfO₂ with an oxide layer of 50% Ta and 50% Y, at 3.6×10¹⁴ cations/cm²", "family": "thinner and thicker dipole layers between amorphous silica and largely crystalline hafnia", "design": {"dopant": "Y", "codopant": "Ta", "share": 50, "cations": 4}, "added_cations_1e14_per_cm2": {"Ta": 1.81, "Y": 1.81}, "method": "Learned potentials made this structure. NEP89 quenched the two films, and PET-MAD relaxed them, and then, with every mass set to 25 u, melted the middle of the stack at 5000 K, held it at 3200 K for 4.5 ps, cooled it to 1400 K in 9 ps and then to 100 K, and relaxed it. r²SCAN at 500 eV (PAW, Γ point, dipole correction) then relaxed it for up to 12 steps, towards 0.12 eV/Å. Atoms tagged 0 stayed where the potentials put them, and those tagged 2 moved as one body. The undoped stacks' and crystalline oxides' values were calculated beforehand in the DFT code, with the same PAW files. A threshold shift is the vacuum step of a blank, which is the same stack with a layer of HfO₂, less this stack's. The blank's layer has as many cations as this one. What HSE06 adds to the blank is taken from a blank with eight. No cell was tested for whether bonds still join the silica to the hafnia.", "check_against_measurements": "At this dose the method failed its check. With La, Al and Y, mean shifts from the blank were 0.165 V off, where predicting no shift gives 0.166, though the three came out in the measured order. From the stack with no layer, which wasn't the check's zero, they were 0.05 V off. The measured values were interpolated or scaled from other doses, and the other elements and quantities are unchecked at this one. Measured with Ta alone, in other stacks: about +0.1 V from a cap of unknown dose (Sato et al., VLSI Symposium 2008). Measured with Y alone, in other stacks: −0.14 V for 0.1 nm of its oxide, and −0.22 V for 0.7 nm (Zheng et al., IEEE Transactions on Electron Devices, 2022).", "limits": "There is no silicon channel, gate metal or fixed charge, and the layer was put at the interface by hand. The potentials have no explicit long-range electrostatics. PET-MAD's energies favour large dipoles more than r²SCAN's do, so it probably exaggerates differences between layers. The slab's free faces can set its gap. The melt's height is fixed by an assumed volume for each oxide, which the added thickness mostly repeats.", "note": "This is one small glass. Its step scatters from glass to glass by 0.6 to 1.2 V, depending on the layer, so only the mean of many is a prediction. A state's shares are as the DFT code divides it among the atoms, and another division would give other shares.", "zero_of_the_shifts": "The blank only adds HfO₂ to HfO₂, which should shift nothing, yet its vacuum step lies 0.21 ± 0.05 V from that of the stack with no layer, for an unknown cause. So the zero of these shifts is unsure by about that much, and those from the blank were mostly more negative than the measured ones. This layer's mean shift is negative from the blank and positive from the stack with no layer, so the calculation doesn't show which way it moves a threshold.", "threshold_shift_of_all_cells_V": {"mean": -0.13, "standard_error": 0.082, "cells": 127, "mean_from_the_stack_with_no_layer": 0.084}, "r2SCAN": {"vacuum_step_hafnia_less_silica_eV": -1.319, "slab_gap_eV": 4.252, "highest_filled_state_shares": {"O": 0.95, "Si": 0.0, "Hf": 0.04, "Y": 0.0, "Ta": 0.0}, "lowest_empty_state_shares": {"O": 0.39, "Si": 0.0, "Hf": 0.6, "Y": 0.0, "Ta": 0.01}, "threshold_shift_V": 0.361, "largest_force_left_eV_per_angstrom": 0.077, "dopants": {"Ta": {"effective_coordination_number": 5.21, "oxygen_bond_angstrom": 1.951, "share_of_its_oxygens_on_Si": 0.3, "share_of_its_oxygens_on_Hf": 0.6}, "Y": {"effective_coordination_number": 4.58, "oxygen_bond_angstrom": 2.248, "share_of_its_oxygens_on_Si": 0.78, "share_of_its_oxygens_on_Hf": 0.56}}, "Si_O_Si_bridges": 42, "oxygens_on_one_Si": 13, "O_O_bonds": 0}, "structure_from_the_learned_potentials": {"cell_angstrom": [10.5, 10.5, 28.0], "elements": "O O O Si O O Si Si O O O O O O Si O O Si Si O O O Si O O Si Si Si Si O O O Si Si O O O O O O O O O Si O Si O O O O O O Si Si Si O Si O Si O Si O O Si O Si Si O O O O O O O Hf O O O Hf O O O Hf O O O O Hf Hf Hf O Hf Hf Hf O Hf Hf O Hf O Hf Hf O O O Hf Hf O O O O O Hf O O O Hf O O O Hf Hf O Hf O Hf Hf O O O O O O O O O Hf O O O O O O O Y O O O Y O Ta O O O Ta O", "tags": "001010111011001110000110000011110101011110001100110011000111111100001100212122211211121222112121112111212212211112122212222121111112221122221212111111111111", "positions_angstrom": [[1.993, 1.491, 8.899], [4.124, 2.274, 7.502], [4.222, 10.116, 12.449], [9.264, 4.665, 5.977], [8.356, 0.415, 10.609], [5.684, 2.677, 5.47], [6.136, 9.984, 8.872], [3.75, 3.504, 11.207], [5.597, 0.447, 10.102], [8.797, 4.752, 7.532], [7.247, 8.997, 12.136], [1.263, 5.688, 9.613], [2.145, 7.383, 7.962], [10.11, 0.345, 8.654], [6.474, 4.972, 11.037], [10.384, 8.509, 12.744], [3.676, 3.556, 9.619], [0.971, 0.713, 7.891], [4.201, 2.12, 5.896], [4.209, 0.537, 5.534], [8.827, 8.846, 5.987], [4.125, 2.046, 11.741], [9.487, 1.374, 9.864], [0.707, 1.694, 6.608], [6.186, 9.282, 5.966], [2.077, 8.446, 6.729], [9.853, 7.606, 6.297], [4.667, 9.713, 6.355], [3.082, 2.948, 15.172], [6.514, 0.984, 12.45], [7.634, 4.308, 11.954], [6.8, 4.565, 9.48], [0.854, 7.152, 8.926], [8.189, 4.78, 13.425], [7.365, 2.613, 7.601], [4.977, 4.522, 11.61], [4.688, 10.034, 7.943], [0.095, 1.719, 10.971], [2.912, 6.432, 11.736], [0.672, 8.079, 10.251], [3.039, 7.694, 14.32], [10.065, 7.369, 7.923], [2.804, 2.816, 5.323], [7.881, 3.848, 8.519], [8.547, 8.969, 14.54], [7.822, 0.088, 12.11], [1.689, 9.894, 7.334], [1.978, 3.761, 7.6], [9.559, 3.918, 13.849], [6.399, 6.571, 11.119], [3.549, 8.567, 6.054], [7.71, 10.076, 7.99], [5.085, 0.702, 11.659], [1.671, 5.551, 11.192], [2.926, 2.761, 8.469], [8.186, 3.61, 5.304], [1.425, 3.113, 6.215], [6.483, 8.569, 9.6], [10.23, 7.536, 11.488], [8.785, 7.487, 10.745], [7.237, 7.913, 10.864], [7.051, 4.377, 14.523], [9.071, 0.356, 13.14], [10.053, 9.511, 14.004], [9.304, 6.249, 5.561], [7.235, 2.443, 5.979], [7.643, 9.903, 6.38], [7.726, 0.898, 5.688], [8.876, 2.852, 9.44], [2.236, 4.025, 11.678], [0.268, 4.088, 5.644], [0.856, 7.983, 5.746], [8.178, 4.881, 22.643], [4.831, 5.065, 19.18], [1.634, 3.128, 22.267], [4.737, 8.087, 19.006], [8.176, 1.382, 22.639], [0.163, 10.13, 20.882], [9.549, 8.379, 21.168], [5.672, 10.315, 17.488], [5.598, 6.691, 13.671], [0.161, 3.131, 20.88], [1.581, 7.182, 15.642], [7.391, 5.004, 18.295], [8.677, 3.934, 16.433], [2.886, 10.136, 20.684], [0.257, 5.969, 16.809], [1.635, 10.129, 22.27], [1.635, 6.628, 22.263], [6.886, 6.629, 22.271], [3.932, 1.534, 15.299], [2.052, 2.625, 18.62], [4.301, 8.381, 21.166], [0.651, 9.76, 17.391], [2.929, 8.381, 22.636], [7.755, 10.426, 18.455], [6.421, 6.75, 18.985], [7.426, 8.405, 18.662], [6.882, 3.128, 22.268], [2.795, 9.368, 16.493], [3.91, 5.098, 17.533], [0.167, 4.222, 15.699], [0.486, 1.38, 22.695], [2.828, 6.803, 17.181], [2.929, 4.878, 22.634], [9.549, 1.379, 21.168], [4.582, 8.575, 17.076], [5.738, 8.383, 22.696], [5.411, 3.128, 20.878], [0.282, 6.044, 11.914], [5.478, 6.454, 17.071], [0.878, 0.111, 13.924], [5.164, 1.751, 17.223], [2.887, 6.631, 20.68], [0.286, 3.135, 17.464], [5.413, 6.631, 20.881], [4.296, 1.378, 21.168], [0.488, 4.882, 22.693], [5.725, 8.675, 15.373], [8.137, 10.13, 20.685], [6.884, 10.129, 22.268], [9.547, 4.88, 21.168], [8.179, 8.379, 22.641], [3.796, 6.023, 13.468], [0.488, 8.377, 22.694], [0.871, 6.21, 18.718], [8.815, 3.248, 18.405], [4.012, 1.847, 18.784], [9.224, 10.135, 17.235], [1.417, 0.819, 18.266], [2.949, 3.326, 16.8], [8.135, 6.629, 20.685], [0.163, 6.629, 20.874], [5.737, 4.879, 22.693], [9.215, 1.405, 19.131], [9.843, 4.944, 19.142], [4.3, 4.879, 21.164], [5.735, 1.379, 22.694], [2.882, 3.125, 20.681], [2.928, 1.381, 22.644], [2.203, 4.741, 18.722], [8.133, 3.133, 20.684], [0.583, 8.213, 18.583], [5.415, 10.13, 20.875], [3.072, 9.99, 14.247], [3.797, 4.18, 14.4], [8.308, 6.392, 13.42], [1.501, 2.788, 14.732], [0.155, 2.029, 12.999], [7.073, 1.936, 17.885], [7.121, 7.721, 14.45], [5.436, 3.822, 16.679], [0.36, 8.786, 15.415], [1.487, 5.502, 14.658], [6.997, 4.941, 16.366], [7.656, 6.686, 15.918]]}, "structure_after_r2SCAN": {"cell_angstrom": [10.5, 10.5, 28.0], "elements": "O O O Si O O Si Si O O O O O O Si O O Si Si O O O Si O O Si Si Si Si O O O Si Si O O O O O O O O O Si O Si O O O O O O Si Si Si O Si O Si O Si O O Si O Si Si O O O O O O O Hf O O O Hf O O O Hf O O O O Hf Hf Hf O Hf Hf Hf O Hf Hf O Hf O Hf Hf O O O Hf Hf O O O O O Hf O O O Hf O O O Hf Hf O Hf O Hf Hf O O O O O O O O O Hf O O O O O O O Y O O O Y O Ta O O O Ta O", "tags": "001010111011001110000110000011110101011110001100110011000111111100001100212122211211121222112121112111212212211112122212222121111112221122221212111111111111", "positions_angstrom": [[1.993, 1.491, 8.899], [4.124, 2.274, 7.502], [4.246, 10.205, 12.351], [9.264, 4.665, 5.977], [8.352, 0.454, 10.573], [5.684, 2.677, 5.47], [6.133, 10.057, 8.863], [3.744, 3.611, 11.196], [5.606, 0.596, 10.039], [8.797, 4.752, 7.532], [7.251, 9.099, 12.153], [1.208, 5.693, 9.617], [2.145, 7.383, 7.962], [10.11, 0.345, 8.654], [6.475, 5.053, 10.988], [10.408, 8.714, 12.673], [3.649, 3.592, 9.61], [0.971, 0.713, 7.891], [4.201, 2.12, 5.896], [4.209, 0.537, 5.534], [8.827, 8.846, 5.987], [4.124, 2.16, 11.751], [9.5, 1.397, 9.842], [0.707, 1.694, 6.608], [6.186, 9.282, 5.966], [2.077, 8.446, 6.729], [9.853, 7.606, 6.297], [4.667, 9.713, 6.355], [3.07, 3.224, 15.091], [6.514, 1.102, 12.398], [7.644, 4.434, 11.92], [6.794, 4.589, 9.45], [0.854, 7.152, 8.926], [8.172, 4.991, 13.371], [7.365, 2.613, 7.601], [4.977, 4.63, 11.549], [4.688, 10.034, 7.943], [0.114, 1.768, 10.928], [2.914, 6.551, 11.639], [0.715, 8.139, 10.209], [3.026, 7.954, 14.221], [10.065, 7.369, 7.923], [2.804, 2.816, 5.323], [7.881, 3.848, 8.519], [8.578, 9.187, 14.473], [7.82, 0.206, 12.081], [1.689, 9.894, 7.334], [1.978, 3.761, 7.6], [9.548, 4.148, 13.796], [6.433, 6.65, 11.058], [3.549, 8.567, 6.054], [7.71, 10.076, 7.99], [5.089, 0.824, 11.598], [1.656, 5.65, 11.188], [2.926, 2.761, 8.469], [8.186, 3.61, 5.304], [1.425, 3.113, 6.215], [6.448, 8.678, 9.649], [10.252, 7.683, 11.462], [8.808, 7.645, 10.715], [7.252, 8.01, 10.866], [7.024, 4.612, 14.464], [9.067, 0.553, 13.086], [10.07, 9.749, 13.913], [9.304, 6.249, 5.561], [7.235, 2.443, 5.979], [7.643, 9.903, 6.38], [7.726, 0.898, 5.688], [8.874, 2.873, 9.44], [2.226, 4.129, 11.677], [0.268, 4.088, 5.644], [0.856, 7.983, 5.746], [8.133, 5.207, 22.536], [4.796, 5.399, 19.078], [1.588, 3.454, 22.16], [4.733, 8.414, 18.899], [8.13, 1.708, 22.532], [0.117, 10.455, 20.774], [9.503, 8.704, 21.061], [5.683, 10.615, 17.362], [5.588, 6.942, 13.579], [0.115, 3.456, 20.773], [1.557, 7.434, 15.536], [7.358, 5.306, 18.21], [8.674, 4.272, 16.354], [2.84, 10.462, 20.577], [0.26, 6.251, 16.714], [1.589, 10.455, 22.162], [1.589, 6.954, 22.156], [6.84, 6.955, 22.164], [3.933, 1.826, 15.218], [2.03, 2.941, 18.523], [4.255, 8.707, 21.058], [0.7, 10.065, 17.28], [2.883, 8.707, 22.528], [7.766, 10.737, 18.315], [6.411, 7.063, 18.894], [7.419, 8.713, 18.538], [6.836, 3.454, 22.16], [2.816, 9.7, 16.396], [3.892, 5.401, 17.425], [0.16, 4.488, 15.62], [0.44, 1.706, 22.588], [2.85, 7.12, 17.037], [2.884, 5.204, 22.526], [9.503, 1.705, 21.061], [4.586, 8.87, 16.969], [5.692, 8.709, 22.588], [5.365, 3.454, 20.77], [0.291, 6.192, 11.917], [5.47, 6.75, 16.966], [0.891, 0.361, 13.809], [5.166, 2.044, 17.117], [2.842, 6.957, 20.572], [0.263, 3.428, 17.38], [5.368, 6.957, 20.774], [4.25, 1.704, 21.06], [0.442, 5.208, 22.586], [5.719, 8.96, 15.245], [8.091, 10.455, 20.577], [6.838, 10.455, 22.16], [9.501, 5.206, 21.061], [8.134, 8.705, 22.534], [3.79, 6.278, 13.395], [0.442, 8.702, 22.587], [0.845, 6.524, 18.628], [8.795, 3.561, 18.304], [4.0, 2.164, 18.671], [9.263, 10.442, 17.137], [1.412, 1.137, 18.164], [2.893, 3.641, 16.697], [8.09, 6.955, 20.578], [0.118, 6.954, 20.766], [5.691, 5.205, 22.585], [9.189, 1.719, 19.03], [9.818, 5.263, 19.042], [4.254, 5.205, 21.056], [5.689, 1.704, 22.587], [2.836, 3.451, 20.573], [2.882, 1.707, 22.536], [2.18, 5.064, 18.61], [8.087, 3.459, 20.576], [0.608, 8.526, 18.472], [5.37, 10.456, 20.768], [3.082, 10.235, 14.146], [3.796, 4.456, 14.329], [8.297, 6.602, 13.328], [1.5, 3.038, 14.642], [0.157, 2.26, 12.918], [7.076, 2.241, 17.753], [7.109, 7.999, 14.328], [5.4, 4.121, 16.608], [0.386, 9.071, 15.32], [1.48, 5.759, 14.558], [6.966, 5.249, 16.281], [7.637, 6.966, 15.803]]}, "run_times": ["melt and quench of 2 cells with the learned potential PET-MAD, 64 runs (156 atoms): 2,221 to 5,518 s each on 4 vCPUs (AMD EPYC, Intel Xeon).", "r²SCAN relaxation, 127 runs (156 atoms): 96 to 543 s each on 16 vCPUs (AMD EPYC, Intel Xeon).", "HSE06 single point, 4 runs (156 atoms): 345 to 803 s each on 16 vCPUs (AMD EPYC, Intel Xeon)."]}